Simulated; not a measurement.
{"formula": "NaPdCl4", "space_group": "P2_1/c", "property": "effective masses", "method": {"name": "r²SCAN+rVV10 without spin–orbit coupling or phonons, as the bare bands' conductivity masses, averaged over each edge's carriers at 300 K", "program": "The DFT code and BoltzTraP2 26.3.1"}, "notes": ["The layers lie in the ab plane.", "A carrier's mass is the harmonic mean over directions.", "The distance to the next band is the least at one k-point, among the states within 0.1 eV of the edge.", "The masses are averaged over magnetic domains.", "The moments are held in their order, which a real crystal may have lost at 300 K. Another order, even of nearly the same energy, can halve or double a heavy mass.", "Values are capped at 50 mₑ. A heavier mass is only rough, and the interpolation's noise can make it far too light.", "The magnetic cell is 4 times as large as the crystal's primitive cell. That folds the bands, so the next band can be the same one, brought from another wavevector.", "The remaining notes are on the crystal's structure and ground state.", "Without a U, the gap in r²SCAN+rVV10 of a compound with moments on an open d shell can be several times too narrow.", "r²SCAN+rVV10 can choose the wrong magnetic order, or give one to a crystal that really has none."], "caution": "Some of these results are doubtful; see the notes after them.", "structure": {"cell": {"a": 6.701, "b": 3.73, "c": 11.39, "beta": 105.17}, "sites": [["Na", "2a", 0, 0, 0], ["Pd", "2d", 0.5, 0, 0.5], ["Cl", "4e", 0.1636, 0.0003, 0.375], ["Cl", "4e", 0.4133, 0.5455, 0.6223]], "relaxed_in": "r²SCAN+rVV10", "starting_structure": "a calculated one from the Alexandria database"}, "values": {"electron_mass_mₑ": 23, "electron_masses_by_direction_mₑ": {"at 4° from c": 15, "along b": 22, "at 4° from the normal to the bc plane": "over 50"}, "electron_mass_within_layers_mₑ": 30, "electron_density_of_states_mass_mₑ": 10, "effective_density_of_conduction_states_at_300_K_per_cm3": 8.4e+20, "distance_to_the_next_conduction_band_of_its_spin_eV": 0.0, "hole_mass_mₑ": 17, "hole_masses_by_direction_mₑ": {"along b": 10, "at 7° from c": 16, "at 7° from the normal to the bc plane": "over 50"}, "hole_mass_within_layers_mₑ": 18, "hole_density_of_states_mass_mₑ": 12, "effective_density_of_valence_states_at_300_K_per_cm3": 1.1e+21, "distance_to_the_next_valence_band_of_its_spin_eV": 0.0}, "ground_state": {"method": "r²SCAN+rVV10", "program": "dft", "energy_above_hull_meV_per_atom": 39, "magnetic_order": "antiferromagnetic"}, "notes_on_the_results": {"notes": ["Electrons: 15.2 mₑ at 4° from c, 21.9 along b and 51 at 4° from the normal to the bc plane, with a harmonic mean of 22.9. Within the layers the mass runs from 21.9 mₑ along b to 46.7 along a, with a harmonic mean of 29.8. Their density-of-states mass, with all bands and valleys, is 10.4 mₑ. At the edge's own wavevector, the next band of its spin lies 0.06 eV higher. Among the states within 0.1 eV of the edge, that vertical distance falls to zero.", "Holes: 10.5 mₑ along b, 15.6 at 7° from c and 80 at 7° from the normal to the bc plane, with a harmonic mean of 17.5. Within the layers the mass runs from 10.5 mₑ along b to 74 along a, with a harmonic mean of 18.4, or 17.4 with the heavier counted as 50. Their density-of-states mass, with all bands and valleys, is 12.1 mₑ. At the edge's own wavevector, the next band of its spin lies 0.05 eV lower. Among the states within 0.1 eV of the edge, that vertical distance falls to zero.", "The gap of these bands, 0.90 eV, is well under HSE06's, 1.99, so their edges may be other states than the real ones, or have other shapes.", "A check of the slopes at some points suggests that the interpolation makes the electrons about 9% too heavy.", "A check of the slopes at some points suggests that the interpolation makes the holes about 13% too heavy."], "on_the_method": {"known_error": "We have no test on magnets or on bands as narrow as its electrons' and holes', whose masses depend strongly on the functional, and whose real carriers often hop as small polarons."}}, "run_times": {"this_property": ["r²SCAN+rVV10 single point with band energies, 8 runs (48 atoms, 36 k-points, spin-polarised): from 36 s (bands at 7 k-points) to 8.1 min (bands at 160 k-points) on 16 vCPUs, summing to 31 min.", "BoltzTraP2, band interpolation and Boltzmann transport (48 atoms, 26 bands, 209 irreducible k-points): 5 s on 4 vCPUs (Intel Xeon).", "Together these used 8.2 vCPU-hours."]}}